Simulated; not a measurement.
{"series": "The ions of BHₙ(OiPr), in the gas", "what_changes": "the number of H ligands, n", "about": "These values are gathered from the members' own records, and the series may have further members that aren't given here. A pair of members is compared in the methods that have both. The methods disagree on it if two put it in opposite orders, each by more than any stated margin, and it's otherwise too close to tell if one is within that margin. Signs are counted likewise. A percentage is null where the mean size is within the margin. Agreement between methods doesn't show that they're right.", "quantities": [{"quantity": "the vertical ionisation energy, in eV", "methods_and_checks": ["Single points in PySCF, in a triple-zeta basis with diffuse functions (quadruple zeta for CCSD(T)), on ωB97X-D3(BJ) structures, with a shared spin–orbit shift and, unless the value is vertical, zero-point energy. A member may never have been made. The check that follows covers only the members that are marked as within it. On 58 measured vertical ionisation energies of main-group molecules (all closed-shell, and mostly halides, hydrides and organics), ωB97M-V is off by a mean of 0.14 eV (1.3%), which passes the limit of 3% that was set beforehand, as do its trends."], "members": [{"member": "B(OiPr)", "ωB97M-V": 9.02, "PBE0-D3(BJ)": 8.74, "r²SCAN-D4": 8.59, "B2GP-PLYP-D3(BJ)": 8.78, "CCSD(T)": 8.99}, {"member": "BH(OiPr)", "ωB97M-V": 7.58, "PBE0-D3(BJ)": 7.81, "r²SCAN-D4": 7.85, "B2GP-PLYP-D3(BJ)": 7.64, "CCSD(T)": 7.63}, {"member": "BH2(OiPr)", "ωB97M-V": 11.0, "PBE0-D3(BJ)": 10.75, "r²SCAN-D4": 10.5, "B2GP-PLYP-D3(BJ)": 11.16, "CCSD(T)": 11.24}], "agreement": {"margin": 0.05, "all methods": {"on_each_member's_sign": {"agree": 3, "disagree": 0}, "on_each_pair's_order": {"agree": 3, "disagree": 0}}, "PBE0-D3(BJ) against ωB97M-V": {"on_each_member's_sign": {"agree": 3, "disagree": 0}, "on_each_pair's_order": {"agree": 3, "disagree": 0}, "mean_difference": -0.1, "mean_absolute_difference_as_percent_of_the_mean_size": 2.8, "mean_absolute_difference_in_changes_between_members_as_percent_of_their_mean_size": 14.9}, "r²SCAN-D4 against ωB97M-V": {"on_each_member's_sign": {"agree": 3, "disagree": 0}, "on_each_pair's_order": {"agree": 3, "disagree": 0}, "mean_difference": -0.22, "mean_absolute_difference_as_percent_of_the_mean_size": 4.3, "mean_absolute_difference_in_changes_between_members_as_percent_of_their_mean_size": 22.5}, "B2GP-PLYP-D3(BJ) against ωB97M-V": {"on_each_member's_sign": {"agree": 3, "disagree": 0}, "on_each_pair's_order": {"agree": 3, "disagree": 0}, "mean_difference": -0.00667, "mean_absolute_difference_as_percent_of_the_mean_size": 1.7, "mean_absolute_difference_in_changes_between_members_as_percent_of_their_mean_size": 11.7}, "CCSD(T) against ωB97M-V": {"on_each_member's_sign": {"agree": 3, "disagree": 0}, "on_each_pair's_order": {"agree": 3, "disagree": 0}, "mean_difference": 0.0867, "mean_absolute_difference_as_percent_of_the_mean_size": 1.2, "mean_absolute_difference_in_changes_between_members_as_percent_of_their_mean_size": 7.9}}}, {"quantity": "the adiabatic ionisation energy, in eV", "methods_and_checks": ["Single points in PySCF, in a triple-zeta basis with diffuse functions (quadruple zeta for CCSD(T)), on ωB97X-D3(BJ) structures, with a shared spin–orbit shift and, unless the value is vertical, zero-point energy. A member may never have been made. Each ion has the lowest form that any start reached. Other isomers weren't searched for, and may lie lower. The check that follows covers only the members that are marked as within it. On 34 measured adiabatic ionisation energies of main-group molecules (mostly small hydrides, halides and alkyls, and none of Ga, In, Sn or Zn), ωB97M-V is off by a mean of 0.16 eV (1.6%), which passes the limit of 3% that was set beforehand, as do its trends."], "members": [{"member": "B(OiPr)", "ωB97M-V": 8.64, "PBE0-D3(BJ)": 8.4, "r²SCAN-D4": 8.24, "B2GP-PLYP-D3(BJ)": 8.41, "CCSD(T)": 8.64}, {"member": "BH(OiPr)", "ωB97M-V": 5.86, "PBE0-D3(BJ)": 6.11, "r²SCAN-D4": 6.15, "B2GP-PLYP-D3(BJ)": 5.91, "CCSD(T)": 5.99}, {"member": "BH2(OiPr)", "ωB97M-V": 9.96, "PBE0-D3(BJ)": 9.74, "r²SCAN-D4": 9.54, "B2GP-PLYP-D3(BJ)": 10.04, "CCSD(T)": 10.18}], "agreement": {"margin": 0.05, "all methods": {"on_each_member's_sign": {"agree": 3, "disagree": 0}, "on_each_pair's_order": {"agree": 3, "disagree": 0}}, "PBE0-D3(BJ) against ωB97M-V": {"on_each_member's_sign": {"agree": 3, "disagree": 0}, "on_each_pair's_order": {"agree": 3, "disagree": 0}, "mean_difference": -0.07, "mean_absolute_difference_as_percent_of_the_mean_size": 2.9, "mean_absolute_difference_in_changes_between_members_as_percent_of_their_mean_size": 12.0}, "r²SCAN-D4 against ωB97M-V": {"on_each_member's_sign": {"agree": 3, "disagree": 0}, "on_each_pair's_order": {"agree": 3, "disagree": 0}, "mean_difference": -0.177, "mean_absolute_difference_as_percent_of_the_mean_size": 4.5, "mean_absolute_difference_in_changes_between_members_as_percent_of_their_mean_size": 17.3}, "B2GP-PLYP-D3(BJ) against ωB97M-V": {"on_each_member's_sign": {"agree": 3, "disagree": 0}, "on_each_pair's_order": {"agree": 3, "disagree": 0}, "mean_difference": -0.0333, "mean_absolute_difference_as_percent_of_the_mean_size": 1.5, "mean_absolute_difference_in_changes_between_members_as_percent_of_their_mean_size": 7.6}, "CCSD(T) against ωB97M-V": {"on_each_member's_sign": {"agree": 3, "disagree": 0}, "on_each_pair's_order": {"agree": 3, "disagree": 0}, "mean_difference": 0.117, "mean_absolute_difference_as_percent_of_the_mean_size": 1.4, "mean_absolute_difference_in_changes_between_members_as_percent_of_their_mean_size": 5.4}}}, {"quantity": "the peak of the total cross section for ionisation by electrons, in Å²", "methods_and_checks": ["The binary-encounter-Bethe (BEB) model, on PySCF's Hartree–Fock orbitals with its threshold moved to DFT's ionisation energy, or on G₀W₀'s levels from ωB97X-D3(BJ). Both have core potentials beyond Ne. On 13 measured peak cross sections of main-group molecules (etchants, CO2 and halides of Si, Ga, Ge and Sn), BEB on Hartree–Fock's levels is off by a mean of 1.54 Å² (20.6%), and it misses the limits that were set beforehand (20% in values, 50% in their differences, and 85% of those with the right sign). On those 13, BEB on G₀W₀'s levels is off by 22.7%, and misses the limits too. On 7 more (alcohols, oxides of nitrogen and C2H2), which are too few to judge, the two are off by 12.5% and 20.6%, or 16.1% and 19.5% with a rough value for SiMe4."], "members": [{"member": "B(OiPr)", "BEB on Hartree–Fock's levels": 10.6, "BEB on G₀W₀'s levels": 11.6}, {"member": "BH(OiPr)", "BEB on Hartree–Fock's levels": 11.3, "BEB on G₀W₀'s levels": 12.5}, {"member": "BH2(OiPr)", "BEB on Hartree–Fock's levels": 11.5, "BEB on G₀W₀'s levels": 12.6}], "agreement": {"BEB on G₀W₀'s levels against BEB on Hartree–Fock's levels": {"on_each_member's_sign": {"agree": 3, "disagree": 0}, "on_each_pair's_order": {"agree": 3, "disagree": 0}, "mean_difference": 1.1, "mean_absolute_difference_as_percent_of_the_mean_size": 9.9, "mean_absolute_difference_in_changes_between_members_as_percent_of_their_mean_size": 22.2}}}, {"quantity": "the mean static electronic polarisability, in Å³", "methods_and_checks": ["ωB97M-V without its VV10 term, in PySCF, with all electrons in x2c-TZVPPall and diffuse functions. The polarisability is the electronic part alone, from the dipole in small static fields. The check that follows covers only the members that are marked as within it. On 16 measured polarisabilities (of hydrides, halides, three metallocenes and OsO4), ωB97M-V is off by a mean of 0.31 Å³ (3.6%), which passes the limit of 6% that was set beforehand, as do its trends."], "members": [{"member": "B(OiPr)", "ωB97M-V": 9.13}, {"member": "BH(OiPr)", "ωB97M-V": 9.35}, {"member": "BH2(OiPr)", "ωB97M-V": 8.76}]}]}